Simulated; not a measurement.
{"formula": "Hf4AuC2Sb", "space_group": "P-6m2", "property": "electric field gradients and quadrupole couplings", "method": {"name": "r²SCAN", "program": "dft", "known_error": "These runs use's own PAW data, which differ from the ground state's."}, "notes": ["The gradients are for atoms at rest. Vzz is the tensor's principal value of largest size. A coupling is the size of eQVzz/h, for the isotope's tabulated quadrupole moment Q (Stone, IAEA, INDC(NDS)-0833, 2021). A site's number counts its element's sites in the structure's order.", "Spin–orbit coupling is left out, which can move the gradients at and beside Hf, Au and Sb. In our tests it moved some heavy elements' by next to nothing, and Bi's in Bi₂Se₃ by over half."], "caution": "Some of these results are doubtful; see the notes after them.", "structure": {"cell": {"a": 3.339, "c": 13.944}, "sites": [["Hf", "2g", 0, 0, 0.3358], ["Hf", "2h", "1/3", "2/3", 0.158], ["Au", "1a", 0, 0, 0], ["C", "2i", "2/3", "1/3", 0.2485], ["Sb", "1d", "1/3", "2/3", 0.5]], "relaxed_in": "r²SCAN", "starting_structure": "a calculated one from the Open Quantum Materials Database"}, "values": {"sites": {"Hf1": {"Vzz_1e21_V_per_m2": 8.57, "asymmetry": 0.0, "isotope": "177Hf", "quadrupole_coupling_size_MHz": 699, "highest_NQR_line_MHz": 150}, "Hf2": {"Vzz_1e21_V_per_m2": 4.63, "asymmetry": 0.0, "isotope": "177Hf", "quadrupole_coupling_size_MHz": 378, "highest_NQR_line_MHz": 80.9}, "Au": {"Vzz_1e21_V_per_m2": -45.4, "asymmetry": 0.0, "Vzz_axis": "along c", "isotope": "197Au", "quadrupole_coupling_size_MHz": 601, "highest_NQR_line_MHz": 300}, "C": {"Vzz_1e21_V_per_m2": 0.03}, "Sb": {"Vzz_1e21_V_per_m2": -22.6, "asymmetry": 0.0, "isotope": "121Sb", "quadrupole_coupling_size_MHz": 296, "highest_NQR_line_MHz": 88.9}}}, "ground_state": {"method": "r²SCAN", "program": "dft", "energy_above_hull_meV_per_atom": 50, "magnetic_order": "none"}, "notes_on_the_results": {"notes": ["By Löwdin's projections in the DFT code, Au's d orbitals hold 9.56 electrons, and dxy + dx²−y² − (dxz + dyz)/2 − dz² is +0.07, with z along the axis of Vzz. These counts move charge from anions to cations, so they compare only between sites with like neighbours, and to about 0.03 electron. A positive imbalance makes Vzz more positive, but uneven p orbitals, which aren't counted, often outweigh it.", "The gradient at Au is less sure than the known error says. Those of linear gold(I) were 11 to 38% too small, and those of square-planar gold(III) up to 1.9 mm/s off, most of all where the measured one is near zero.", "At Hf1, Hf2, C and Sb, a coarser mesh of k-points may change the gradient by up to a quarter, or by 0.04 × 10²¹ V/m² where it is small.", "At C the asymmetry comes out as 0.00. Only Vzz is given as a value, and it shows only that the gradient is near zero, since in a metal so small a one may be mostly the k-mesh's noise."]}, "run_times": {"this_property": ["r²SCAN single point with electric field gradients (8 atoms, 3,456 k-points): 5.9 min on 4 vCPUs (Intel Xeon).", "r²SCAN single point with electric field gradients on a coarser k-mesh as a check (8 atoms, 1,805 k-points): 45 s on 4 vCPUs (Intel Xeon).", "r²SCAN single point (8 atoms, 900 k-points): 43 s on 4 vCPUs (AMD EPYC).", "Together these used 29 vCPU-minutes."]}}